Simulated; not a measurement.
{"series": "Ions by the loss of NMe3 from In(NMe3)X, in the gas", "what_changes": "the ligand X", "about": "These values are gathered from the members' own records, and the series may have further members that aren't given here. A pair of members is compared in the methods that have both. The methods disagree on it if two put it in opposite orders, each by more than any stated margin, and it's otherwise too close to tell if one is within that margin. Signs are counted likewise. A percentage is null where the mean size is within the margin. Agreement between methods doesn't show that they're right.", "quantities": [{"quantity": "the threshold at 0 K of dissociative ionisation, in eV", "methods_and_checks": ["A threshold is the least energy that an electron has to bring for the parts at rest, with no barrier or resonance calculated, and a negative one means that the step gives out energy. Single points in PySCF, in a triple-zeta basis with diffuse functions (quadruple zeta for CCSD(T)), on ωB97X-D3(BJ) structures, with a shared spin–orbit shift and, unless the value is vertical, zero-point energy. A member may never have been made. Each ion has the lowest form that any start reached. Other isomers weren't searched for, and may lie lower. The check that follows covers only the members that are marked as within it. On 16 measured thresholds of dissociative ionisation (of halomethanes, three hydrides and three carbonyls), ωB97M-V is off by a mean of 0.25 eV (2.1%), which passes the limit of 3% that was set beforehand, as do its trends."], "members": [{"member": "e⁻ + InH(NMe3) → InH⁺ + NMe3 + 2 e⁻ (X = H)", "ωB97M-V": 8.54, "PBE0-D3(BJ)": 8.45, "r²SCAN-D4": 8.45, "B2GP-PLYP-D3(BJ)": 8.55, "CCSD(T)": 8.59}, {"member": "e⁻ + InMe(NMe3) → InMe⁺ + NMe3 + 2 e⁻ (X = Me)", "ωB97M-V": 7.87, "PBE0-D3(BJ)": 7.76, "r²SCAN-D4": 7.77, "B2GP-PLYP-D3(BJ)": 7.84, "CCSD(T)": 7.93}], "agreement": {"margin": 0.05, "all methods": {"on_each_member's_sign": {"agree": 2, "disagree": 0}, "on_each_pair's_order": {"agree": 1, "disagree": 0}}, "PBE0-D3(BJ) against ωB97M-V": {"on_each_member's_sign": {"agree": 2, "disagree": 0}, "on_each_pair's_order": {"agree": 1, "disagree": 0}, "mean_difference": -0.1, "mean_absolute_difference_as_percent_of_the_mean_size": 1.2, "mean_absolute_difference_in_changes_between_members_as_percent_of_their_mean_size": 3.0}, "r²SCAN-D4 against ωB97M-V": {"on_each_member's_sign": {"agree": 2, "disagree": 0}, "on_each_pair's_order": {"agree": 1, "disagree": 0}, "mean_difference": -0.095, "mean_absolute_difference_as_percent_of_the_mean_size": 1.2, "mean_absolute_difference_in_changes_between_members_as_percent_of_their_mean_size": 1.5}, "B2GP-PLYP-D3(BJ) against ωB97M-V": {"on_each_member's_sign": {"agree": 2, "disagree": 0}, "on_each_pair's_order": {"agree": 1, "disagree": 0}, "mean_difference": -0.01, "mean_absolute_difference_as_percent_of_the_mean_size": 0.2, "mean_absolute_difference_in_changes_between_members_as_percent_of_their_mean_size": 6.0}, "CCSD(T) against ωB97M-V": {"on_each_member's_sign": {"agree": 2, "disagree": 0}, "on_each_pair's_order": {"agree": 1, "disagree": 0}, "mean_difference": 0.055, "mean_absolute_difference_as_percent_of_the_mean_size": 0.7, "mean_absolute_difference_in_changes_between_members_as_percent_of_their_mean_size": 1.5}}}, {"quantity": "the threshold at 0 K of dissociative attachment, with the electron on what remains, in eV", "methods_and_checks": ["A threshold is the least energy that an electron has to bring for the parts at rest, with no barrier or resonance calculated, and a negative one means that the step gives out energy. Single points in PySCF, in a triple-zeta basis with diffuse functions (quadruple zeta for CCSD(T)), on ωB97X-D3(BJ) structures, with a shared spin–orbit shift and, unless the value is vertical, zero-point energy. A member may never have been made. Each ion has the lowest form that any start reached. Other isomers weren't searched for, and may lie lower. Thresholds of attachment aren't checked against measurements."], "members": [{"member": "e⁻ + InH(NMe3) → InH⁻ + NMe3 (X = H)", "ωB97M-V": 0.26, "PBE0-D3(BJ)": 0.16, "r²SCAN-D4": 0.12, "B2GP-PLYP-D3(BJ)": 0.36, "CCSD(T)": 0.27}, {"member": "e⁻ + InMe(NMe3) → InMe⁻ + NMe3 (X = Me)", "ωB97M-V": 0.36, "PBE0-D3(BJ)": 0.25, "r²SCAN-D4": 0.21, "B2GP-PLYP-D3(BJ)": 0.42, "CCSD(T)": 0.35}], "agreement": {"margin": 0.05, "all methods": {"on_each_member's_sign": {"agree": 2, "disagree": 0}, "on_each_pair's_order": {"agree": 1, "disagree": 0}}, "PBE0-D3(BJ) against ωB97M-V": {"on_each_member's_sign": {"agree": 2, "disagree": 0}, "on_each_pair's_order": {"agree": 1, "disagree": 0}, "mean_difference": -0.105, "mean_absolute_difference_as_percent_of_the_mean_size": 33.9, "mean_absolute_difference_in_changes_between_members_as_percent_of_their_mean_size": 10.0}, "r²SCAN-D4 against ωB97M-V": {"on_each_member's_sign": {"agree": 2, "disagree": 0}, "on_each_pair's_order": {"agree": 1, "disagree": 0}, "mean_difference": -0.145, "mean_absolute_difference_as_percent_of_the_mean_size": 46.8, "mean_absolute_difference_in_changes_between_members_as_percent_of_their_mean_size": 10.0}, "B2GP-PLYP-D3(BJ) against ωB97M-V": {"on_each_member's_sign": {"agree": 2, "disagree": 0}, "on_each_pair's_order": {"agree": 1, "disagree": 0}, "mean_difference": 0.08, "mean_absolute_difference_as_percent_of_the_mean_size": 25.8, "mean_absolute_difference_in_changes_between_members_as_percent_of_their_mean_size": 40.0}, "CCSD(T) against ωB97M-V": {"on_each_member's_sign": {"agree": 2, "disagree": 0}, "on_each_pair's_order": {"agree": 1, "disagree": 0}, "mean_difference": 0.0, "mean_absolute_difference_as_percent_of_the_mean_size": 3.2, "mean_absolute_difference_in_changes_between_members_as_percent_of_their_mean_size": 20.0}}}]}